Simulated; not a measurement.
{"formula": "C7H5CuN6S", "space_group": "P2_1/c", "property": "effective masses", "method": {"name": "r²SCAN+rVV10 without spin–orbit coupling or phonons, as the bare bands' conductivity masses, averaged over each edge's carriers at 300 K", "program": "The DFT code and BoltzTraP2 26.3.1"}, "notes": ["A carrier's mass is the harmonic mean over directions.", "The distance to the next band is the least at one k-point, among the states within 0.1 eV of the edge.", "Values are capped at 50 mₑ. A heavier mass is only rough, and the interpolation's noise can make it far too light.", "Coordinates of k are in the reciprocal axes of the conventional cell.", "The remaining notes are on the crystal's structure and ground state.", "r²SCAN+rVV10 puts Cu's and Ag's filled d levels too high, so such a compound's gap is typically 0.6 to 1.1 eV too narrow, and can close."], "caution": "Some of these results are doubtful; see the notes after them.", "structure": {"cell": {"a": 5.622, "b": 17.792, "c": 8.945, "beta": 102.05}, "sites": [["Cu", "4e", 0.159, 0.028, 0.3503], ["C", "4e", 0.084, 0.1752, 0.521], ["C", "4e", 0.2078, 0.1951, 0.9776], ["C", "4e", 0.2317, 0.2274, 0.4561], ["C", "4e", 0.3483, 0.1456, 0.9157], ["C", "4e", 0.384, 0.5381, 0.283], ["C", "4e", 0.4027, 0.2024, 0.3739], ["C", "4e", 0.4613, 0.7458, 0.6855], ["N", "4e", 0.0641, 0.6972, 0.8877], ["N", "4e", 0.0783, 0.5763, 0.9121], ["N", "4e", 0.0777, 0.0997, 0.5039], ["N", "4e", 0.1615, 0.6348, 0.8478], ["N", "4e", 0.4488, 0.0265, 0.2737], ["N", "4e", 0.4923, 0.6719, 0.6648], ["H", "4e", 0.0783, 0.1738, 0.0413], ["H", "4e", 0.3858, 0.6366, 0.7158], ["H", "4e", 0.326, 0.7396, 0.2509], ["H", "4e", 0.3354, 0.0852, 0.9262], ["H", "4e", 0.4295, 0.1431, 0.3568], ["S", "4e", 0.1526, 0.5527, 0.3638]], "relaxed_in": "r²SCAN+rVV10", "starting_structure": "a measured one from the Crystallography Open Database"}, "values": {"electron_mass_mₑ": 6.5, "electron_masses_by_direction_mₑ": {"along [10−1]": 2.8, "at 27° from [101]": 11, "along b": "over 50"}, "electron_density_of_states_mass_mₑ": 10, "effective_density_of_conduction_states_at_300_K_per_cm3": 8.2e+20, "conduction_bottom_at": "near k = (0.3, 0, −0.46)", "distance_to_the_next_conduction_band_eV": 0.0, "hole_mass_mₑ": 2.8, "hole_masses_by_direction_mₑ": {"along a": 1.0, "normal to the ab plane": 15, "along b": "over 50"}, "hole_density_of_states_mass_mₑ": 6.1, "effective_density_of_valence_states_at_300_K_per_cm3": 3.8e+20, "valence_top_at": "zone-boundary point k = (0.5, 0, 0)", "distance_to_the_next_valence_band_eV": 0.0}, "ground_state": {"method": "r²SCAN+rVV10", "program": "dft", "energy_above_hull_meV_per_atom": 270, "magnetic_order": "none"}, "notes_on_the_results": {"notes": ["Electrons, whose edge lies at a point near k = (0.3, 0, −0.46): 2.75 mₑ along [10−1], 11.3 at 27° from [101] and 84 along b, with a harmonic mean of 6.45. Their density-of-states mass, with all bands and valleys, is 10.2 mₑ. At the edge's own wavevector, the next band lies 0.01 eV higher. Among the states within 0.1 eV of the edge, that vertical distance falls to zero.", "Holes, whose edge lies at the zone-boundary point k = (0.5, 0, 0): 1.01 mₑ along a, 14.9 normal to the ab plane and 1300 along b, with a harmonic mean of 2.83. Their density-of-states mass, with all bands and valleys, is 6.13 mₑ. At the edge's own wavevector, the next band lies 0.01 eV lower. Among the states within 0.1 eV of the edge, that vertical distance falls to zero.", "The gap of these bands, 0.78 eV, is well under HSE06's with spin–orbit coupling, 1.67, so their edges may be other states than the real ones, or have other shapes.", "The remaining notes are on the crystal's structure and ground state.", "Its volume ends 5% smaller than in the measured structure from which it began. The calculation leaves out thermal and zero-point expansion."], "on_the_method": {"known_error": "We have no test on bands as narrow as its electrons', whose masses depend strongly on the functional, and whose real carriers often hop as small polarons."}}, "run_times": {"this_property": ["r²SCAN+rVV10 single point with band energies, 6 runs (80 atoms, 30 k-points): from 23 s (bands at 1 k-point) to 2.9 min (bands at 320 k-points) on 16 vCPUs, summing to 9.0 min.", "BoltzTraP2, band interpolation and Boltzmann transport (80 atoms, 12 bands, 300 irreducible k-points): 5 s on 4 vCPUs (AMD EPYC).", "Together these used 2.4 vCPU-hours."]}}